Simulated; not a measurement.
{"formula": "V4Mn3Fe", "space_group": "Pmmm", "property": "magnetic ordering temperature, exchange couplings and magnons", "method": {"name": "r²SCAN linear response, with a classical Monte Carlo", "program": "The DFT code and UppASD 6.0.2"}, "notes": ["The spins are turned slightly, with all the electrons free to relax, and the energy is mapped on E = −Σ J e·e over pairs of unit vectors, so a positive J favours parallel spins.", "The Curie–Weiss temperature is much rougher than an ordering temperature, and can have the wrong sign where couplings compete.", "A coupling's neighbours are the number of such pairs that an atom of its first site has, on average.", "An element's sites are numbered as they come in the structure.", "The remaining notes are on the crystal's structure and ground state.", "r²SCAN puts the magnetic metals Cr, Fe and Co too low in energy beside many of their compounds, so one that has been made can seem unstable, most of all where that element is among its competing phases.", "r²SCAN can give a metal moments that are too large, or that the real one lacks, and can choose the wrong order.", "r²SCAN's large moments on V made several metals' volumes over 5% too large in our tests."], "caution": "Some of these results are doubtful; see the notes after them.", "structure": {"cell": {"a": 2.978, "b": 4.224, "c": 8.458}, "sites": [["V", "1a", 0, 0, 0], ["V", "1c", 0, 0, 0.5], ["V", "2r", 0, 0.5, 0.2535], ["Mn", "1f", 0.5, 0.5, 0], ["Mn", "2s", 0.5, 0, 0.2495], ["Fe", "1h", 0.5, 0.5, 0.5]], "relaxed_in": "r²SCAN", "starting_structure": "a calculated one from the Alexandria database"}, "values": {"curie_temperature_K": 2680, "mean_field_temperature_K": 3550, "curie_weiss_temperature_K": -6310, "model_keeps_the_order": true, "magnon_bandwidth_meV": 912, "spin_wave_stiffness_meV_Å2": 12700, "exchange_stiffness_pJ_per_m": 69, "mean_spins_with_what_they_induce_μB": {"V1": 2.4, "V2": 2.22, "V3": 2.31, "Mn1": 2.77, "Mn2": 2.75, "Fe": 2.4}, "chief_couplings": [{"pair": "V3–Fe", "distance_Å": 2.56, "neighbours": 2, "spins": "opposed", "J_meV": -85.8}, {"pair": "V1–Mn2", "distance_Å": 2.58, "neighbours": 4, "spins": "opposed", "J_meV": -150.6}, {"pair": "V1–Mn1", "distance_Å": 2.58, "neighbours": 4, "spins": "opposed", "J_meV": -154.4}, {"pair": "V2–Fe", "distance_Å": 2.58, "neighbours": 4, "spins": "opposed", "J_meV": -76.8}, {"pair": "V3–Mn2", "distance_Å": 2.58, "neighbours": 4, "spins": "opposed", "J_meV": -146.5}, {"pair": "V2–Mn2", "distance_Å": 2.59, "neighbours": 4, "spins": "opposed", "J_meV": -141.7}, {"pair": "V3–Mn1", "distance_Å": 2.61, "neighbours": 2, "spins": "opposed", "J_meV": -141.6}]}, "ground_state": {"method": "r²SCAN", "program": "dft", "energy_above_hull_meV_per_atom": 5, "magnetic_order": "ferrimagnetic"}, "notes_on_the_results": {"notes": ["Its ordering temperature is far above any that has been measured, so it is probably much too high.", "In this calculation it is a metal.", "All of one atom's couplings add up to: V1 +1020, V2 +813, V3 +909, Mn1 +967, Mn2 +971, Fe +612 meV. In such a sum each counts as positive where it favours this order. The model fades them out between 12 and 24 Å, and each sum is of the faded ones, though the chief couplings are given whole. In the model, parallel spins lie 1260 meV per spin above this order, with the structure held.", "In the model this order is stable against every small turn, so no spiral, canting or other order lies lower.", "Couplings that oppose this order cancel 37% of those that favour it. The Monte Carlo's figure is sensitive to errors in that share. In a ferrimagnet the Curie–Weiss temperature describes only the susceptibility far above the transition, and says little about the transition itself.", "The magnons are from linear spin-wave theory without anisotropy. The higher magnons would be broadened by the electrons' spin flips.", "The response is on a k-mesh of 1,000 points, with a smearing of 0.1 eV.", "A metal's distant couplings converge slowly. In our test on 142 metals of up to 16 atoms, by the force theorem, a k-mesh 1.5 times as fine, with the couplings faded out by 36 Å, changed the mean-field temperature by a median 1%. It changed those stiffnesses and magnon speeds that we would give as values by a median 3%, and one in ten by over 14%, and it reversed the order's stability against small turns in 9 of the metals."]}, "run_times": {"this_property": ["r²SCAN single point (8 atoms, 140 k-points, spin-polarised, light settings): 12 s on 4 vCPUs (AMD EPYC).", "r²SCAN single point with exchange couplings (8 atoms, 1,000 k-points, spin-polarised): 15 min on 8 vCPUs (Intel Xeon).", "UppASD, classical Heisenberg Monte Carlo temperature scan with the model's ground state and spin waves (8 spins and 17,256 couplings per cell, supercells of some thousands of spins): 22 min on 4 vCPUs (Intel Xeon).", "Together these used 3.5 vCPU-hours."]}}